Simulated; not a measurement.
{"formula": "YScPtCu", "space_group": "Amm2", "property": "relaxed structure and formation energy", "method": {"name": "r²SCAN", "program": "dft", "known_error": "On alloys and other crystals with few anions or none in our tests, it missed measured formation enthalpies by 0.05 eV per atom and volumes by 1.5% on average. Its competing phases and elements may have used any of our builds. Put on one zero, their energies agreed within 0.13 meV per atom in nine of ten, but about one magnetic run in fifty ended in another state."}, "notes": ["A learned potential took the relaxation's first steps, and DFT finished it. No distortion of lower symmetry was looked for, except any that an order of spins or orbitals brings, so the crystal may be unstable against one.", "The values with spin–orbit coupling rest on a further run, with no atom moved. All the others leave it out.", "The hull is built from a list of measured and predicted phases of these elements, in the same method. Most of those were relaxed by a learned potential and then loosely by DFT, which in a few left the potential's cell as it was.", "In our tests the cohesive energies of 22 transition metals missed by 0.4 eV per atom on average, and a compound carries its elements' errors in proportion.", "The states at the Fermi level are averaged over about 0.1 eV.", "Our list of phases has no other structure of this formula, so none was compared."], "values": {"formation_energy_eV_per_atom": -0.784, "energy_above_hull_meV_per_atom": 55, "cohesive_energy_eV_per_atom": 5.21, "band_gap_eV": 0.0, "states_at_fermi_level_per_eV_per_atom": 0.64, "unenhanced_sommerfeld_coefficient_mJ_per_K2_per_mol_of_atoms": 1.52, "density_g_per_cm3": 8.13, "volume_Å3_per_atom": 20.04, "magnetic_order": "none", "formation_energy_with_spin_orbit_eV_per_atom": -0.775, "band_gap_with_spin_orbit_eV": 0.0, "states_at_fermi_level_with_spin_orbit_per_eV_per_atom": 0.65, "dimensions_of_bonding": 3, "is_polar": true, "nearest_neighbours_Å": {"Pt–Cu": 2.68, "Sc–Cu": 2.85, "Y–Pt": 2.87}, "neighbours": {"Y": "3 Pt (1 at 2.87 and 2 at 2.94 Å), 4 Cu at 2.89 Å, 6 Sc (2 at 3.60 and 4 at 3.61 Å) and 2 Y at 3.62 Å", "Sc": "3 Cu (2 at 2.85 and 1 at 2.98 Å), 4 Pt at 2.86 Å, 6 Y (2 at 3.60 and 4 at 3.61 Å) and 2 Sc at 3.62 Å", "Pt": "2 Cu at 2.68 Å, 4 Sc at 2.86 Å and 3 Y (1 at 2.87 and 2 at 2.94 Å)", "Cu": "2 Pt at 2.68 Å, 3 Sc (2 at 2.85 and 1 at 2.98 Å) and 4 Y at 2.89 Å"}, "shortest_distances_of_other_pairs_Å": {"Pt–Pt": 3.62, "Cu–Cu": 3.62}, "lowest_mixture_of_other_formulas": [{"formula": "Sc2PtCu", "space_group": "Fm-3m", "share_of_atoms": 0.5, "formation_energy_eV_per_atom": -0.84, "structure_is_from": "the Materials Project"}, {"formula": "Y2PtCu", "space_group": "P2_1/m", "share_of_atoms": 0.5, "formation_energy_eV_per_atom": -0.838, "structure_is_from": "Alexandria"}], "energy_above_that_mixture_meV_per_atom": 55}, "structure": {"cell": {"a": 4.266, "b": 3.624, "c": 10.371}, "sites": [["Y", "2a", 0, 0, 0], ["Sc", "2b", 0.5, 0, 0.2801], ["Pt", "2a", 0, 0, 0.7237], ["Cu", "2b", 0.5, 0, 0.5679]], "relaxed_in": "r²SCAN", "before_relaxation": {"source": "a calculated one from the Alexandria database", "space_group": "Amm2", "cell": {"a": 4.325, "b": 3.618, "c": 10.409}, "sites": [["Y", "2a", 0, 0, 0], ["Sc", "2b", 0.5, 0, 0.2802], ["Pt", "2a", 0, 0, 0.724], ["Cu", "2b", 0.5, 0, 0.5664]]}}, "notes_on_the_results": {"notes": ["The formation energy is relative to hcp Y (ferromagnetic in r²SCAN, unlike the real metal; the moments lower that metal by about 40 meV per Y atom), hcp Sc (ferromagnetic in r²SCAN, unlike the real metal; the moments lower that metal by about 40 meV per Sc atom), fcc Pt and fcc Cu.", "No lower state came from starting with parallel or opposed spins."]}, "run_times": {"relaxation_and_ground_state": ["The learned potential PET-MAD, first guess at the structure, which DFT may not use (4 atoms): 13 s on 4 vCPUs (AMD EPYC).", "r²SCAN single point, 11 runs: from 7 s (4 atoms, 420 k-points, light settings) to 31 s (8 atoms, 192 k-points, spin-polarised, light settings) on 4 vCPUs (AMD EPYC), summing to 3.4 min.", "r²SCAN relaxation (4 atoms, 480 k-points, 5 steps): 20 s on 4 vCPUs (AMD EPYC).", "r²SCAN relaxation (4 atoms, 2,560 k-points, 6 steps): 24 s on 16 vCPUs (AMD EPYC).", "r²SCAN single point with band energies (4 atoms, 576 k-points, bands at 446 k-points): 25 s on 4 vCPUs (AMD EPYC).", "r²SCAN single point with density of states (4 atoms, 1,944 k-points): 26 s on 4 vCPUs (AMD EPYC).", "r²SCAN+SOC single point with density of states (4 atoms, 1,944 k-points): 30 s on 16 vCPUs (AMD EPYC).", "Together these used 33 vCPU-minutes."]}}